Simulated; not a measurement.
{"formula": "Ba4B2ON4", "space_group": "Cmce", "property": "point defect", "of": {"defect": "Be on B's site"}, "method": {"name": "r²SCAN supercell at one k-point, searched from several starting structures in PBEsol, corrected for its size, and set against HSE06's band edges", "program": "VASP 6.6.1, with our DFT code for the band edges and the permittivity, and pydefect 0.10.1 for the correction", "known_error": "Twenty-four acceptors' levels were 0.26 eV from measured ones on average, and mostly too deep, and localised holes were up to 0.8 eV too deep; formation energies were 0.5 eV off for Schottky and Frenkel pairs, nearly all in halides, and a like calculation of neutral oxygen vacancies was 0.8 eV off."}, "notes": ["Charges from +1 to −1 were calculated, in a supercell of 66 atoms whose images lie 10.3 Å apart. There, at one mean-value k-point, away from Γ, VASP relaxed eight defect structures with PBEsol, and then, with r²SCAN, the best at each charge that the defect held. A relaxation stops, often at its first step in the second functional, once it is predicted to gain under 4 meV more in the first or 8 meV in the second, and that gain is counted. One that runs out of steps may have up to 50 meV left. The size correction (after Kumagai and Oba) uses a static permittivity of 16.3 to 18.0 by axis.", "The remaining notes are on the crystal's structure and ground state.", "The gap in r²SCAN is typically 20 to 30% too narrow, by our tests."], "caution": "Some of these results are doubtful; see the notes after them.", "structure": {"cell": {"a": 15.813, "b": 7.295, "c": 7.323}, "sites": [["Ba", "8d", 0.1741, 0, 0], ["Ba", "8f", 0, 0.1936, 0.3065], ["B", "8d", 0.3623, 0, 0], ["O", "4a", 0, 0, 0], ["N", "16g", 0.1342, 0.13, 0.6289]], "relaxed_in": "r²SCAN", "starting_structure": "a measured one from the Crystallography Open Database"}, "values": {"host_band_gap_eV": 4.0, "stable_charges": [0, -1], "further_charges_may_be_stable": true, "transition_levels": [{"charges": "0/-1", "above_valence_band_eV": 1.06, "below_conduction_band_eV": 2.95, "kind": "hole localised at the defect"}], "formation_energy_with_fermi_level_at_valence_band_top_eV": {"0": 2.02, "-1": 3.08}, "formation_energy_with_fermi_level_in_mid_gap_eV": 1.08, "growth_for_these_energies": {"favours_the_defect": "most", "chemical_potentials_from_elements_at_0_K_eV": {"Be": -1.65, "B": -2.88}, "in_equilibrium_with": ["N₂ gas at 1000 K and 1 bar", "solid BaO from the Materials Project", "solid Ba₁₂N₇ from our own calculations", "solid BaBe₂N₂ from the Materials Project"]}, "unpaired_electrons": {"0": 1, "-1": 0}, "capture_of_a_carrier": {"charge_before": 0, "captures": "electron", "zero_phonon_line_eV": 2.95, "relaxation_energy_eV": 0.56, "mean_phonon_energy_meV": 39, "huang_rhys_factor": 14.2, "classical_barrier_to_nonradiative_capture_eV": 2.54, "emission_peak_if_radiative_eV": 2.39, "emission_width_at_300_K_eV": 0.44}}, "ground_state": {"method": "r²SCAN", "program": "our DFT code", "energy_above_hull_meV_per_atom": 0, "magnetic_order": "none"}, "notes_on_the_results": {"notes": ["Aligned by the mean electrostatic potential, HSE06's valence-band top lies 0.53 eV below r²SCAN's, and its conduction-band bottom 0.27 eV above r²SCAN's, whose gap is 3.20 eV with the supercell's settings. Unless it is said below, a deep level stays put while those edges move, so its depth changes by that edge's shift.", "At the level (0/−1) the hole is localised on and around one N (one with 6 Ba and 1 Be neighbours). Its energy is taken from the orbital that it empties, in the distorted cell with that orbital filled, since r²SCAN would spread it out, and moves with the valence-band top from r²SCAN to HSE06. It isn't known whether the defect can turn positive, since no starting structure put a second hole into the first one's distortion.", "At a charge of −1, it has 2 N at 1.50 Å, where B had 2 N at 1.34 Å. At a charge of 0 the defect has the localised hole. 39% of its orbital is on one N, with 38% on another N nearby. The first N's bond to Be, of 1.50 Å, hardly changes, and its 6 bonds to Ba, of 2.70 to 3.40 Å, change by between −0.04 and +0.12 Å.", "At a charge of 0 the defect can capture an electron from the conduction-band bottom, which frees 2.95 eV. The atoms then move, by 2.4 amu^½ Å in mass-weighted distance, and give 0.56 eV to phonons, so the emission peaks at 2.39 eV. Of that relaxation, 0.30 eV is the correction for the cell's size, mostly for the ions' polarisation beyond it. The motion and its forces are only those within the cell. By the forces that set off that motion, the phonons' mean energy is 39 meV, and so the Huang–Rhys factor is 14. That makes the band 0.35 eV wide at half its height in the cold, and 0.44 eV at 300 K. The two states' parabolas cross 2.5 eV up, which is the classical barrier to capture without light. Any error in HSE06's gap passes into these energies. Stiff modes rule the phonons' mean energy, so the Huang–Rhys factor is a lower bound. The electron is taken from its band's edge, though by this method it first traps itself in this crystal, by at least 0.18 eV, which would lower the zero-phonon line by as much. In our tests in GaN, this method's emission peaks were 0.15 to 0.9 eV too low.", "By this method a hole also traps itself in the perfect crystal, by 0.25 eV, so no more than the rest of its depth binds it to the defect.", "With the Fermi level at the valence-band top, the formation energy is 3.02 eV at a charge of +1. By these runs that charge is never stable, and in a larger cell the defect may not keep it.", "N₂ and O₂ are taken as no richer than at 1000 K and 1 bar, and all else is at 0 K. With the Fermi level less than 0.93 eV below the conduction-band bottom its energy is below zero, so it would form until it had pushed the Fermi level back.", "Only the nearest neighbours are listed, so longer bonds may be left out. HSE06 often makes so wide a gap too narrow, by a few tenths of an eV or, in the widest, by over 2 eV, so levels may lie further from one edge or both than is given, and one just inside the true gap may be missed. The edges' error also passes into the formation energies of charged states, and of those with a shallow or localised carrier."]}, "run_times": {"this_property": ["Our DFT code, r²SCAN single point (22 atoms, 36 k-points): 8 s on 4 vCPUs (AMD EPYC).", "Our DFT code, HSE06 single point with band energies, 2 runs (22 atoms, 3×3×3 k-mesh): 55 s (bands at 1 k-point) and 2.9 min (bands at 2 k-points) on 16 vCPUs.", "Our DFT code, r²SCAN single point with band energies (22 atoms, 48 k-points, bands at 4 k-points): 15 s on 4 vCPUs (AMD EPYC).", "Our DFT code, r²SCAN DFPT Γ-point phonons, permittivity and Born charges with their ground state (22 atoms, 36 k-points, further k-points of its own for the field's response): 55 s on 16 vCPUs (AMD EPYC).", "pydefect, finite-size charge corrections, 13 runs: 1 to 4 s each on 4 vCPUs (AMD EPYC), summing to 33 s.", "Its runs, timed or not, include those on the perfect crystal, and any on an element, but not those behind its hull of competing phases."]}}